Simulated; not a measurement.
{"material": "YSb on AlAs(110)", "family": "semiconductors under one contact", "design": {"semiconductor": "AlAs", "face": "(110)", "contact": "YSb"}, "name": "YSb on AlAs(110)", "semiconductor": "AlAs", "semiconductor_face": "(110)", "contact": "YSb", "contact_structure": "rock salt", "contact_space_group": "Fm-3m", "spin": "none, so any magnetic order is left out", "terminating_element": null, "segregated_element": null, "method": "Periodic cells of alternating semiconductor and contact, each with two interfaces and its own orientation of the contact, which takes the strain. The learned potential PET-MAD chose each cell's endings and arrangement. Our DFT code then relaxed all but the semiconductor's middle in r²SCAN (PAW, 480 eV). A barrier joins r²SCAN's Fermi level to the bulk's HSE06 band edges through the electrostatic potential in that middle, with spin–orbit coupling in the valence edge. It and the interface energy are means of the cell's two interfaces. The interface energy is against the bulk semiconductor and the strained contact, whose strain energy is the learned potential's, at the chemical potentials given, which are in the middle of any range that is left free, and against the pure element for any added atoms. That with no reservoir has each cell at the potentials that favour it least, of those that the two crystals allow. A relaxation has settled once its forces are under 0.12 eV/Å and the next step promises under 0.03 eV, or once they are under 0.35 eV/Å and two steps have gained under 0.03 eV.", "check_against_measurements": {"summary": "The calculated electron barriers were compared with 84 published values, for cleanly laid metals and a few silicides on 16 semiconductors, and their difference between two semiconductors under one contact was 0.42 eV off (root mean square), or 0.38 eV without two partly finished cases. Diamond, SiC, GaN and ZnO were then set aside, as their barriers had been 0.6 to 1.2 eV off in separate checks of changing the contact, and on the other eleven it was 0.30 eV off, against 0.58 eV for predicting none, with barriers that were 0.16 eV too low on average, and nearly 0.4 eV on ZnS, ZnTe and CdTe. The difference between two contacts on one III–V crystal was worse than predicting none, and so was that between two nitrides or other such compounds on Si or Ge. On Ge, counting a later comparison, six of the seven contacts that were calculated under 0.35 eV measure 0.49 to 0.60. The ordered alloys, InAs, GaSb, AlSb, AlP, BP, BAs, BeTe, CdSe, the polar faces of CdS, compound contacts on any of these but Si and Ge, hole barriers, interface energies and the effect of changing the face are unchecked.", "properties": {"electron barrier": {"bar": "missed, with an error in a change of 0.42 eV, against a bar of 0.40 and 1.50 for predicting no change, once two partly finished cases are counted", "least_change_taken_as_resolved": "0.45 eV"}}, "failed": {"a barrier's change between two contacts on one III–V crystal": "an error in a change of 0.22 eV, against a bar of 0.40 and 0.17 for predicting no change", "a barrier's change between two nitrides or other such compounds on Si or Ge": "an error in a change of 0.36 eV, against a bar of 0.40 and 0.26 for predicting no change"}}, "notes": ["arsenic's chemical potential is against its layers as r²SCAN relaxed them, which lie much further apart than in grey arsenic", "every interface is clean and at 0 K; the search lets the outer 3 to 4 Å of each crystal mix, which for a reactive metal can take up most or all of the contact, as that may be only 11 Å thick", "the search is short and can miss the lowest arrangement, and the barriers have no image lowering or band bending", "the k-mesh is shifted to leave out the zone's centre, so states at a band's very edge aren't sampled; a negative barrier means that the Fermi level lies in the band, and its size is rough", "VASP supplied the band edges' small steps from the k-mesh to the true extrema, and the spin–orbit shift"], "caution": "Some of these results are doubtful; see the notes after them.", "electron_barrier_eV": 0.84, "hole_barrier_eV": 1.15, "hse06_band_gap_eV": 1.99, "interface_energy_J_per_m2": 0.78, "interface_energy_with_no_reservoir_J_per_m2": 1.42, "values_are": "means over the cells", "cells_without_a_result": 0, "barrier_standard_error_eV": 0.15, "barrier_standard_error_is": "from these cells' scatter", "chemical_potentials_against_the_elements_eV": {"Al": -0.63, "As": -0.63, "Y": -1.42, "Sb": -1.42}, "cells": [{"contact_face": "(111)", "contact_strains_percent": [5.6, 3.4], "area_angstrom2": 91.1, "formula": "Al45As50Sb20Y25", "electron_barrier_eV": 1.08, "hole_barrier_eV": 0.91, "interface_energy_J_per_m2": 0.6, "rough_electron_barriers_at_the_semiconductors_upper_and_lower_faces_from_the_field_in_its_middle_eV": [1.29, 0.87], "k_mesh": [4, 2, 1], "largest_force_eV_per_angstrom": 0.101, "relaxation_settled": true, "thickest_mixed_layer_angstrom": 0.0, "contact_atoms": 45, "contact_atoms_over_3.6_angstrom_from_the_semiconductors": 32, "structure_from_the_learned_potential": {"lattice_angstrom": [[-8.028, 0.0, 0.0], [-4.014, -11.353, 0.0], [-2.146, 1.307, 39.564]], "species": ["Sb", "Sb", "Sb", "Sb", "Sb", "Y", "Y", "Y", "Y", "Y", "As", "As", "As", "As", "As", "As", "As", "Al", "Al", "Al", "Al", "Al", "Al", "Al", "Al", "As", "As", "As", "As", "Al", "As", "Al", "As", "Al", "As", "Al", "As", "Al", "As", "Al", "As", "Al", "As", "Al", "As", "Al", "As", "Al", "As", "Al", "As", "Al", "As", "Al", "As", "Al", "As", "Al", "As", "Al", "As", "Al", "As", "Al", "As", "Al", "As", "Al", "As", "Al", "As", "Al", "As", "Al", "As", "Al", "As", "Al", "As", "Al", "As", "Al", "As", "Al", "As", "As", "As", "As", "As", "Al", "Al", "Al", "Al", "Al", "Al", "Al", "Al", "As", "As", "As", "As", "Al", "As", "As", "As", "Y", "Y", "Y", "Y", "Y", "Sb", "Sb", "Sb", "Sb", "Sb", "Y", "Y", "Y", "Y", "Y", "Sb", "Sb", "Sb", "Sb", "Sb", "Y", "Y", "Y", "Y", "Y", "Sb", "Sb", "Sb", "Sb", "Sb", "Y", "Y", "Y", "Y", "Y"], "cartesian_positions_angstrom": [[-4.774, -3.709, -14.73], [-4.894, -8.427, -14.634], [-8.902, -10.651, -14.658], [-8.729, -6.115, -14.412], [-0.711, -1.498, -14.369], [-6.4, -10.515, -12.902], [-5.864, -5.808, -12.852], [-10.36, -8.634, -12.798], [-2.335, -3.778, -12.761], [-5.932, -1.651, -12.846], [-7.958, -7.399, -12.039], [-3.438, -6.369, -11.976], [-3.488, -1.444, -11.744], [-6.099, -4.109, -10.334], [-10.02, -10.014, -10.224], [-6.043, -9.79, -10.12], [-1.889, -4.144, -9.98], [-8.055, -5.713, -10.06], [-3.935, -0.037, -9.874], [-3.973, -5.432, -9.877], [-4.064, -11.038, -9.577], [-10.045, -8.546, -8.102], [-6.017, -2.92, -8.127], [-6.013, -8.476, -8.027], [-1.982, -2.828, -7.993], [-8.032, -7.12, -8.048], [-4.012, -7.072, -8.036], [-4.023, -1.484, -7.948], [-7.996, -1.46, -7.978], [-8.028, -5.676, -6.021], [-10.034, -9.934, -6.021], [-4.014, -5.676, -6.021], [-6.021, -9.934, -6.021], [-4.014, 0.0, -6.021], [-6.021, -4.257, -6.021], [0.0, 0.0, -6.021], [-2.007, -4.257, -6.021], [-6.021, -2.838, -4.014], [-8.028, -7.095, -4.014], [-2.007, -2.838, -4.014], [-4.014, -7.095, -4.014], [-6.021, -8.514, -4.014], [-4.014, -1.419, -4.014], [-10.034, -8.514, -4.014], [-8.028, -1.419, -4.014], [-4.014, 0.0, -2.007], [-6.021, -4.257, -2.007], [0.0, 0.0, -2.007], [-2.007, -4.257, -2.007], [-4.014, -5.676, -2.007], [-6.021, -9.934, -2.007], [-8.028, -5.676, -2.007], [-10.034, -9.934, -2.007], [-6.021, -8.514, 0.0], [-4.014, -1.419, 0.0], [-10.034, -8.514, 0.0], [-8.028, -1.419, 0.0], [-2.007, -2.838, 0.0], [-4.014, -7.095, 0.0], [-6.021, -2.838, 0.0], [-8.028, -7.095, 0.0], [-4.014, -5.676, 2.007], [-6.021, -9.934, 2.007], [-8.028, -5.676, 2.007], [-10.034, -9.934, 2.007], [0.0, 0.0, 2.007], [-2.007, -4.257, 2.007], [-4.014, 0.0, 2.007], [-6.021, -4.257, 2.007], [-2.007, -2.838, 4.014], [-4.014, -7.095, 4.014], [-6.021, -2.838, 4.014], [-8.028, -7.095, 4.014], [-10.034, -8.514, 4.014], [-8.028, -1.419, 4.014], [-6.021, -8.514, 4.014], [-4.014, -1.419, 4.014], [0.0, 0.0, 6.021], [-2.007, -4.257, 6.021], [-4.014, 0.0, 6.021], [-6.021, -4.257, 6.021], [-8.028, -5.676, 6.021], [-10.034, -9.934, 6.021], [-4.014, -5.676, 6.021], [-6.021, -9.934, 6.021], [-8.034, -7.139, 7.924], [-3.979, -7.173, 7.952], [-4.003, -1.465, 7.997], [-8.062, -1.36, 8.072], [-6.032, -8.509, 8.012], [-6.054, -2.816, 8.058], [-9.987, -8.576, 8.089], [-1.985, -2.919, 8.165], [-4.061, -5.686, 9.857], [-8.006, -5.751, 9.907], [-12.006, -11.06, 9.933], [-4.106, -0.063, 9.991], [-6.07, -4.252, 10.019], [-6.213, -9.801, 10.128], [-1.968, -4.376, 10.326], [-9.954, -9.702, 10.305], [-6.854, -7.548, 11.432], [-4.087, -1.87, 11.66], [-4.504, -6.978, 11.89], [-8.02, -0.787, 12.024], [-9.883, -7.076, 12.69], [-5.316, -4.259, 12.764], [-1.75, -2.622, 12.874], [-5.161, -9.737, 12.935], [-5.59, -0.142, 13.104], [-7.038, -7.142, 14.377], [-2.871, -4.822, 14.681], [-10.832, -9.227, 14.781], [-6.874, -2.555, 14.786], [-2.845, -0.222, 14.799], [-4.349, -7.029, 16.332], [-8.205, -4.854, 16.289], [-4.203, -2.503, 16.439], [-8.213, -0.303, 16.444], [-8.176, -9.298, 16.374], [-5.576, -4.799, 18.114], [-1.532, -2.562, 18.13], [-5.55, -0.243, 18.156], [-5.564, -9.307, 18.12], [-9.625, -7.049, 18.077], [-10.943, -9.316, 19.809], [-6.959, -7.031, 19.793], [-2.881, -4.812, 19.835], [-6.91, -2.527, 19.851], [-2.87, -0.282, 19.838], [-4.278, -7.061, 21.549], [-8.264, -4.767, 21.575], [-4.232, -2.564, 21.625], [-8.249, -0.242, 21.553], [-8.27, -9.318, 21.5], [-5.5, -0.189, 23.216], [-5.661, -9.356, 23.271], [-9.629, -7.042, 23.241], [-5.612, -4.892, 23.301], [-1.607, -2.444, 23.332]]}, "structure_relaxed_in_r2scan": {"lattice_angstrom": [[-8.028, 0.0, 0.0], [-4.014, -11.353, 0.0], [-2.141, 1.304, 39.579]], "species": ["Sb", "Sb", "Sb", "Sb", "Sb", "Y", "Y", "Y", "Y", "Y", "As", "As", "As", "As", "As", "As", "As", "Al", "Al", "Al", "Al", "Al", "Al", "Al", "Al", "As", "As", "As", "As", "Al", "As", "Al", "As", "Al", "As", "Al", "As", "Al", "As", "Al", "As", "Al", "As", "Al", "As", "Al", "As", "Al", "As", "Al", "As", "Al", "As", "Al", "As", "Al", "As", "Al", "As", "Al", "As", "Al", "As", "Al", "As", "Al", "As", "Al", "As", "Al", "As", "Al", "As", "Al", "As", "Al", "As", "Al", "As", "Al", "As", "Al", "As", "Al", "As", "As", "As", "As", "As", "Al", "Al", "Al", "Al", "Al", "Al", "Al", "Al", "As", "As", "As", "As", "Al", "As", "As", "As", "Y", "Y", "Y", "Y", "Y", "Sb", "Sb", "Sb", "Sb", "Sb", "Y", "Y", "Y", "Y", "Y", "Sb", "Sb", "Sb", "Sb", "Sb", "Y", "Y", "Y", "Y", "Y", "Sb", "Sb", "Sb", "Sb", "Sb", "Y", "Y", "Y", "Y", "Y"], "cartesian_positions_angstrom": [[-4.763, -3.733, -14.741], [-4.881, -8.427, -14.646], [-8.902, -10.653, -14.66], [-8.722, -6.153, -14.374], [-0.703, -1.503, -14.364], [-6.424, -10.51, -12.921], [-5.84, -5.863, -12.922], [-10.356, -8.62, -12.804], [-2.334, -3.77, -12.779], [-5.903, -1.662, -12.877], [-7.934, -7.425, -12.025], [-3.427, -6.359, -11.957], [-3.469, -1.454, -11.728], [-6.11, -4.105, -10.317], [-10.029, -10.001, -10.21], [-6.049, -9.791, -10.101], [-1.877, -4.155, -9.981], [-8.04, -5.723, -10.075], [-3.941, -0.03, -9.88], [-3.99, -5.41, -9.879], [-4.072, -11.035, -9.567], [-10.057, -8.536, -8.094], [-6.022, -2.92, -8.127], [-6.017, -8.476, -8.021], [-1.986, -2.825, -8.002], [-8.037, -7.119, -8.047], [-4.021, -7.063, -8.039], [-4.032, -1.48, -7.95], [-7.999, -1.456, -7.978], [-8.028, -5.676, -6.021], [-10.034, -9.934, -6.021], [-4.014, -5.676, -6.021], [-6.021, -9.934, -6.021], [-4.014, 0.0, -6.021], [-6.021, -4.257, -6.021], [0.0, 0.0, -6.021], [-2.007, -4.257, -6.021], [-6.021, -2.838, -4.014], [-8.028, -7.095, -4.014], [-2.007, -2.838, -4.014], [-4.014, -7.095, -4.014], [-6.021, -8.514, -4.014], [-4.014, -1.419, -4.014], [-10.034, -8.514, -4.014], [-8.028, -1.419, -4.014], [-4.014, 0.0, -2.007], [-6.021, -4.257, -2.007], [0.0, 0.0, -2.007], [-2.007, -4.257, -2.007], [-4.014, -5.676, -2.007], [-6.021, -9.934, -2.007], [-8.028, -5.676, -2.007], [-10.034, -9.934, -2.007], [-6.021, -8.514, 0.0], [-4.014, -1.419, 0.0], [-10.034, -8.514, 0.0], [-8.028, -1.419, 0.0], [-2.007, -2.838, 0.0], [-4.014, -7.095, 0.0], [-6.021, -2.838, 0.0], [-8.028, -7.095, 0.0], [-4.014, -5.676, 2.007], [-6.021, -9.934, 2.007], [-8.028, -5.676, 2.007], [-10.034, -9.934, 2.007], [0.0, 0.0, 2.007], [-2.007, -4.257, 2.007], [-4.014, 0.0, 2.007], [-6.021, -4.257, 2.007], [-2.007, -2.838, 4.014], [-4.014, -7.095, 4.014], [-6.021, -2.838, 4.014], [-8.028, -7.095, 4.014], [-10.034, -8.514, 4.014], [-8.028, -1.419, 4.014], [-6.021, -8.514, 4.014], [-4.014, -1.419, 4.014], [0.0, 0.0, 6.021], [-2.007, -4.257, 6.021], [-4.014, 0.0, 6.021], [-6.021, -4.257, 6.021], [-8.028, -5.676, 6.021], [-10.034, -9.934, 6.021], [-4.014, -5.676, 6.021], [-6.021, -9.934, 6.021], [-8.04, -7.138, 7.909], [-3.974, -7.169, 7.952], [-3.997, -1.447, 8.001], [-8.063, -1.339, 8.08], [-6.038, -8.498, 8.013], [-6.051, -2.802, 8.056], [-9.985, -8.573, 8.08], [-1.98, -2.907, 8.167], [-4.024, -5.678, 9.861], [-7.997, -5.753, 9.895], [-12.008, -11.036, 9.954], [-4.125, -0.06, 10.01], [-6.051, -4.261, 10.002], [-6.25, -9.763, 10.154], [-1.938, -4.351, 10.294], [-9.952, -9.684, 10.292], [-6.821, -7.499, 11.452], [-4.124, -1.908, 11.633], [-4.476, -6.988, 11.866], [-8.01, -0.811, 12.014], [-9.876, -7.08, 12.704], [-5.329, -4.294, 12.764], [-1.776, -2.596, 12.879], [-5.134, -9.775, 12.916], [-5.584, -0.207, 13.16], [-7.044, -7.201, 14.309], [-2.879, -4.838, 14.661], [-10.831, -9.252, 14.773], [-6.876, -2.577, 14.797], [-2.836, -0.23, 14.799], [-4.247, -7.059, 16.376], [-8.25, -4.837, 16.278], [-4.199, -2.536, 16.426], [-8.218, -0.285, 16.444], [-8.202, -9.331, 16.379], [-5.58, -4.831, 18.091], [-1.534, -2.575, 18.124], [-5.551, -0.27, 18.15], [-5.556, -9.307, 18.127], [-9.589, -7.058, 18.096], [-10.93, -9.333, 19.818], [-6.921, -7.05, 19.799], [-2.906, -4.82, 19.829], [-6.916, -2.545, 19.826], [-2.877, -0.264, 19.816], [-4.258, -7.067, 21.568], [-8.271, -4.777, 21.594], [-4.217, -2.564, 21.63], [-8.251, -0.257, 21.555], [-8.26, -9.338, 21.516], [-5.536, -0.207, 23.202], [-5.652, -9.346, 23.279], [-9.627, -7.074, 23.241], [-5.63, -4.872, 23.267], [-1.569, -2.457, 23.319]]}}, {"contact_face": "(110)", "contact_strains_percent": [5.6, 5.6], "area_angstrom2": 91.1, "formula": "Al47As52Sb17Y22", "electron_barrier_eV": 0.89, "hole_barrier_eV": 1.1, "interface_energy_J_per_m2": 0.63, "rough_electron_barriers_at_the_semiconductors_upper_and_lower_faces_from_the_field_in_its_middle_eV": [0.6, 1.18], "k_mesh": [4, 2, 1], "largest_force_eV_per_angstrom": 0.053, "relaxation_settled": true, "thickest_mixed_layer_angstrom": 2.0, "contact_atoms": 39, "contact_atoms_over_3.6_angstrom_from_the_semiconductors": 23, "structure_from_the_learned_potential": {"lattice_angstrom": [[8.028, 0.0, 0.0], [0.0, 11.353, 0.0], [-0.757, -2.144, 38.965]], "species": ["Y", "Sb", "Y", "Sb", "Sb", "Y", "As", "Sb", "Y", "Y", "Y", "As", "Al", "As", "As", "Al", "As", "Al", "As", "As", "As", "Al", "Al", "Al", "Al", "Al", "Al", "As", "Al", "As", "As", "As", "Al", "As", "Al", "As", "Al", "As", "Al", "As", "Al", "As", "Al", "As", "Al", "As", "Al", "As", "Al", "As", "Al", "As", "Al", "As", "Al", "As", "Al", "As", "Al", "As", "Al", "As", "Al", "As", "Al", "As", "Al", "As", "Al", "As", "Al", "As", "Al", "As", "Al", "As", "Al", "As", "Al", "As", "Al", "As", "Al", "As", "Al", "As", "Al", "As", "As", "As", "Al", "Al", "As", "As", "Al", "Al", "As", "Al", "As", "Al", "Al", "Al", "As", "As", "Y", "Al", "As", "As", "As", "Y", "As", "Y", "Y", "Sb", "Y", "Y", "Sb", "Y", "Sb", "Sb", "Y", "Y", "Y", "Sb", "Sb", "Sb", "Y", "Y", "Y", "Sb", "Sb", "Sb", "Y", "Y", "Y", "Sb", "Sb", "Sb"], "cartesian_positions_angstrom": [[6.472, 8.08, -15.39], [1.088, 10.082, -15.2], [1.195, 4.435, -15.191], [6.504, 2.446, -15.144], [3.786, 6.33, -14.993], [3.808, 0.383, -14.99], [2.73, 2.572, -13.618], [7.717, 6.42, -13.286], [5.121, 4.22, -13.127], [2.191, 8.311, -12.834], [0.182, 1.357, -12.776], [4.407, 10.084, -12.559], [6.312, 8.657, -11.816], [0.245, 10.058, -11.787], [7.828, 4.248, -11.773], [2.348, 3.553, -11.44], [6.125, 1.571, -10.294], [4.184, 11.374, -10.311], [1.954, 7.174, -10.124], [2.072, 1.456, -10.065], [5.848, 7.025, -10.022], [3.74, 5.519, -10.069], [8.006, 11.387, -9.811], [7.982, 5.788, -9.846], [6.052, 2.782, -8.114], [2.041, 8.514, -8.077], [5.912, 8.509, -8.026], [3.997, 10.026, -8.149], [2.049, 2.836, -8.001], [4.056, 4.231, -8.002], [8.045, 4.224, -7.979], [7.998, 9.864, -7.942], [0.0, 0.0, -6.021], [6.021, 7.095, -6.021], [0.0, 5.676, -6.021], [6.021, 1.419, -6.021], [4.014, 0.0, -6.021], [2.007, 7.095, -6.021], [4.014, 5.676, -6.021], [2.007, 1.419, -6.021], [2.007, 2.838, -4.014], [0.0, 9.934, -4.014], [2.007, 8.514, -4.014], [0.0, 4.257, -4.014], [6.021, 2.838, -4.014], [4.014, 9.934, -4.014], [6.021, 8.514, -4.014], [4.014, 4.257, -4.014], [4.014, 5.676, -2.007], [2.007, 1.419, -2.007], [4.014, 0.0, -2.007], [2.007, 7.095, -2.007], [8.028, 5.676, -2.007], [6.021, 1.419, -2.007], [8.028, 0.0, -2.007], [6.021, 7.095, -2.007], [6.021, 8.514, 0.0], [4.014, 4.257, 0.0], [6.021, 2.838, 0.0], [4.014, 9.934, 0.0], [2.007, 8.514, 0.0], [0.0, 4.257, 0.0], [2.007, 2.838, 0.0], [0.0, 9.934, 0.0], [0.0, 0.0, 2.007], [6.021, 7.095, 2.007], [0.0, 5.676, 2.007], [6.021, 1.419, 2.007], [4.014, 0.0, 2.007], [2.007, 7.095, 2.007], [4.014, 5.676, 2.007], [2.007, 1.419, 2.007], [2.007, 2.838, 4.014], [0.0, 9.934, 4.014], [2.007, 8.514, 4.014], [0.0, 4.257, 4.014], [6.021, 2.838, 4.014], [4.014, 9.934, 4.014], [6.021, 8.514, 4.014], [4.014, 4.257, 4.014], [4.014, 5.676, 6.021], [2.007, 1.419, 6.021], [4.014, 0.0, 6.021], [2.007, 7.095, 6.021], [0.0, 5.676, 6.021], [6.021, 1.419, 6.021], [0.0, 0.0, 6.021], [6.021, 7.095, 6.021], [4.045, 4.255, 7.961], [8.028, 4.352, 8.057], [1.991, 2.982, 7.863], [6.082, 2.916, 7.924], [8.003, 9.916, 8.172], [3.993, 9.865, 8.15], [1.911, 8.404, 8.114], [6.052, 8.399, 8.094], [2.021, 1.563, 9.764], [4.116, 0.35, 9.915], [6.146, 1.625, 9.922], [0.073, 11.565, 10.091], [3.969, 5.426, 10.094], [7.898, 5.496, 10.268], [1.906, 6.928, 10.209], [5.985, 7.012, 10.153], [3.941, 8.674, 10.912], [1.744, 2.664, 11.915], [3.822, 4.052, 12.121], [4.312, 11.072, 12.252], [7.863, 4.206, 12.454], [5.791, 2.12, 12.663], [0.68, 0.457, 12.891], [2.002, 5.945, 13.233], [6.71, 9.813, 13.486], [4.316, 7.837, 13.715], [2.764, 10.292, 14.654], [5.671, 5.953, 15.505], [0.342, 7.906, 15.226], [0.438, 2.203, 15.37], [5.713, 11.815, 15.48], [2.966, 4.103, 15.522], [1.722, 6.095, 17.48], [4.353, 2.281, 17.487], [7.051, 9.764, 17.486], [4.405, 7.906, 17.515], [7.101, 4.083, 17.433], [1.725, 11.653, 17.344], [5.721, 6.014, 19.55], [0.403, 2.148, 19.556], [3.069, 9.802, 19.518], [0.388, 7.922, 19.582], [3.01, 4.133, 19.641], [5.715, 11.688, 19.601], [1.743, 6.041, 21.738], [4.33, 2.212, 21.682], [7.112, 9.807, 21.716], [4.384, 7.923, 21.709], [7.077, 4.089, 21.58], [1.743, 11.652, 21.656]]}, "structure_relaxed_in_r2scan": {"lattice_angstrom": [[8.028, 0.0, 0.0], [0.0, 11.353, 0.0], [-0.771, -2.154, 38.988]], "species": ["Y", "Sb", "Y", "Sb", "Sb", "Y", "As", "Sb", "Y", "Y", "Y", "As", "Al", "As", "As", "Al", "As", "Al", "As", "As", "As", "Al", "Al", "Al", "Al", "Al", "Al", "As", "Al", "As", "As", "As", "Al", "As", "Al", "As", "Al", "As", "Al", "As", "Al", "As", "Al", "As", "Al", "As", "Al", "As", "Al", "As", "Al", "As", "Al", "As", "Al", "As", "Al", "As", "Al", "As", "Al", "As", "Al", "As", "Al", "As", "Al", "As", "Al", "As", "Al", "As", "Al", "As", "Al", "As", "Al", "As", "Al", "As", "Al", "As", "Al", "As", "Al", "As", "Al", "As", "As", "As", "Al", "Al", "As", "As", "Al", "Al", "As", "Al", "As", "Al", "Al", "Al", "As", "As", "Y", "Al", "As", "As", "As", "Y", "As", "Y", "Y", "Sb", "Y", "Y", "Sb", "Y", "Sb", "Sb", "Y", "Y", "Y", "Sb", "Sb", "Sb", "Y", "Y", "Y", "Sb", "Sb", "Sb", "Y", "Y", "Y", "Sb", "Sb", "Sb"], "cartesian_positions_angstrom": [[6.46, 8.125, -15.345], [1.111, 10.119, -15.182], [1.227, 4.42, -15.227], [6.534, 2.45, -15.14], [3.809, 6.325, -14.989], [3.844, 0.449, -15.036], [2.76, 2.599, -13.604], [7.749, 6.374, -13.315], [5.148, 4.218, -13.119], [2.191, 8.326, -12.838], [0.256, 1.289, -12.842], [4.41, 10.086, -12.545], [6.293, 8.646, -11.804], [0.215, 10.035, -11.764], [7.848, 4.238, -11.754], [2.344, 3.573, -11.435], [6.093, 1.574, -10.285], [4.174, 11.37, -10.32], [1.949, 7.173, -10.113], [2.052, 1.455, -10.084], [5.855, 7.017, -10.016], [3.752, 5.534, -10.048], [7.973, 11.4, -9.82], [7.986, 5.776, -9.846], [6.036, 2.774, -8.119], [2.034, 8.52, -8.077], [5.917, 8.517, -8.031], [3.99, 10.028, -8.147], [2.042, 2.824, -8.011], [4.045, 4.227, -7.99], [8.034, 4.214, -7.97], [7.997, 9.875, -7.938], [0.0, 0.0, -6.021], [6.021, 7.095, -6.021], [0.0, 5.676, -6.021], [6.021, 1.419, -6.021], [4.014, 0.0, -6.021], [2.007, 7.095, -6.021], [4.014, 5.676, -6.021], [2.007, 1.419, -6.021], [2.007, 2.838, -4.014], [0.0, 9.934, -4.014], [2.007, 8.514, -4.014], [0.0, 4.257, -4.014], [6.021, 2.838, -4.014], [4.014, 9.934, -4.014], [6.021, 8.514, -4.014], [4.014, 4.257, -4.014], [4.014, 5.676, -2.007], [2.007, 1.419, -2.007], [4.014, 0.0, -2.007], [2.007, 7.095, -2.007], [8.028, 5.676, -2.007], [6.021, 1.419, -2.007], [8.028, 0.0, -2.007], [6.021, 7.095, -2.007], [6.021, 8.514, 0.0], [4.014, 4.257, 0.0], [6.021, 2.838, 0.0], [4.014, 9.934, 0.0], [2.007, 8.514, 0.0], [0.0, 4.257, 0.0], [2.007, 2.838, 0.0], [0.0, 9.934, 0.0], [0.0, 0.0, 2.007], [6.021, 7.095, 2.007], [0.0, 5.676, 2.007], [6.021, 1.419, 2.007], [4.014, 0.0, 2.007], [2.007, 7.095, 2.007], [4.014, 5.676, 2.007], [2.007, 1.419, 2.007], [2.007, 2.838, 4.014], [0.0, 9.934, 4.014], [2.007, 8.514, 4.014], [0.0, 4.257, 4.014], [6.021, 2.838, 4.014], [4.014, 9.934, 4.014], [6.021, 8.514, 4.014], [4.014, 4.257, 4.014], [4.014, 5.676, 6.021], [2.007, 1.419, 6.021], [4.014, 0.0, 6.021], [2.007, 7.095, 6.021], [0.0, 5.676, 6.021], [6.021, 1.419, 6.021], [0.0, 0.0, 6.021], [6.021, 7.095, 6.021], [4.041, 4.262, 7.962], [8.03, 4.353, 8.054], [1.991, 2.967, 7.882], [6.081, 2.917, 7.932], [8.009, 9.918, 8.17], [3.992, 9.884, 8.135], [1.921, 8.412, 8.11], [6.049, 8.406, 8.094], [2.016, 1.564, 9.794], [4.109, 0.358, 9.936], [6.148, 1.605, 9.911], [0.071, 11.553, 10.106], [3.977, 5.447, 10.091], [7.908, 5.502, 10.26], [1.904, 6.942, 10.192], [6.0, 7.02, 10.141], [3.947, 8.672, 10.913], [1.745, 2.692, 11.942], [3.832, 4.073, 12.103], [4.308, 11.065, 12.26], [7.844, 4.222, 12.416], [5.789, 2.125, 12.66], [0.691, 0.451, 12.867], [1.988, 5.936, 13.288], [6.704, 9.824, 13.488], [4.327, 7.815, 13.687], [2.796, 10.245, 14.695], [5.692, 5.984, 15.506], [0.348, 7.915, 15.21], [0.432, 2.174, 15.385], [5.719, 11.816, 15.486], [2.966, 4.067, 15.497], [1.719, 6.062, 17.482], [4.351, 2.276, 17.503], [7.052, 9.77, 17.5], [4.406, 7.909, 17.499], [7.088, 4.07, 17.421], [1.72, 11.669, 17.362], [5.73, 6.016, 19.559], [0.409, 2.186, 19.579], [3.062, 9.787, 19.514], [0.39, 7.907, 19.581], [3.032, 4.146, 19.66], [5.72, 11.686, 19.61], [1.719, 6.04, 21.758], [4.362, 2.211, 21.694], [7.089, 9.792, 21.728], [4.386, 7.907, 21.722], [7.065, 4.117, 21.626], [1.748, 11.649, 21.664]]}}, {"contact_face": "(100)", "contact_strains_percent": [2.2, -3.6], "area_angstrom2": 113.9, "formula": "Al64As65Sb30Y31", "electron_barrier_eV": 0.56, "hole_barrier_eV": 1.43, "interface_energy_J_per_m2": 1.1, "rough_electron_barriers_at_the_semiconductors_upper_and_lower_faces_from_the_field_in_its_middle_eV": [0.46, 0.66], "k_mesh": [4, 2, 1], "largest_force_eV_per_angstrom": 0.045, "relaxation_settled": true, "thickest_mixed_layer_angstrom": 0.5, "contact_atoms": 61, "contact_atoms_over_3.6_angstrom_from_the_semiconductors": 37, "structure_from_the_learned_potential": {"lattice_angstrom": [[-8.028, 5.676, 0.0], [-4.014, -11.353, 0.0], [-0.049, -1.88, 41.974]], "species": ["Sb", "Y", "Sb", "Y", "Y", "Sb", "Y", "Sb", "Y", "Sb", "Sb", "Y", "As", "Al", "As", "As", "Al", "Al", "Al", "As", "As", "As", "As", "As", "Al", "Al", "As", "As", "Al", "Al", "Al", "Al", "Al", "Al", "Al", "Al", "As", "As", "As", "As", "As", "Al", "As", "Al", "As", "Al", "As", "Al", "As", "Al", "As", "Al", "As", "Al", "As", "Al", "As", "Al", "As", "Al", "As", "Al", "As", "Al", "As", "Al", "As", "Al", "As", "Al", "As", "Al", "As", "Al", "As", "Al", "As", "Al", "As", "Al", "As", "Al", "As", "Al", "As", "Al", "As", "Al", "As", "Al", "As", "Al", "As", "Al", "As", "Al", "As", "Al", "As", "Al", "As", "Al", "As", "Al", "As", "Al", "As", "Al", "As", "Al", "As", "As", "As", "As", "As", "As", "Al", "Al", "Al", "Al", "Al", "Al", "Al", "As", "Al", "Al", "As", "Al", "As", "As", "As", "Al", "As", "As", "Al", "As", "As", "Al", "Al", "Al", "As", "Y", "Y", "Sb", "Y", "Y", "Sb", "Sb", "Y", "Y", "Sb", "Sb", "Sb", "Y", "Y", "Y", "Y", "Y", "Y", "Y", "Sb", "Sb", "Sb", "Sb", "Sb", "Sb", "Y", "Y", "Y", "Y", "Y", "Y", "Sb", "Sb", "Sb", "Sb", "Sb", "Sb", "Y", "Y", "Y", "Y", "Y", "Y", "Sb", "Sb", "Sb", "Sb", "Sb", "Sb"], "cartesian_positions_angstrom": [[-6.969, -8.522, -14.721], [-3.976, -8.984, -14.713], [-5.168, -2.795, -14.605], [-7.998, -1.403, -14.631], [-5.904, 4.216, -14.542], [-9.132, -4.216, -14.403], [-4.085, 0.04, -14.466], [-3.076, -5.954, -14.386], [-6.279, -5.56, -14.464], [-0.89, -0.54, -14.352], [-6.917, 1.392, -14.263], [-2.152, -3.179, -13.015], [-3.91, -7.332, -12.148], [-6.22, -8.443, -12.068], [-8.052, 4.155, -12.007], [-8.112, -6.943, -12.042], [-9.782, -3.009, -11.954], [-6.019, 2.708, -11.938], [-5.871, -2.536, -11.935], [-3.871, -1.205, -11.899], [-8.022, -1.384, -11.871], [-2.021, -4.212, -10.233], [-5.976, -4.318, -10.171], [-1.981, 1.488, -10.068], [-8.061, 5.677, -10.065], [-3.93, -5.707, -10.075], [-10.049, -4.322, -9.951], [-6.037, 1.387, -9.921], [-8.034, -5.677, -9.972], [-8.106, 0.033, -9.933], [-3.966, 0.044, -9.91], [-2.031, -2.904, -8.108], [-5.994, -2.884, -8.076], [-5.994, -8.495, -8.012], [-10.025, -2.822, -7.995], [-6.042, 2.886, -7.985], [-8.075, 4.255, -8.056], [-3.997, -7.086, -8.047], [-8.01, -7.106, -8.001], [-8.004, -1.45, -7.999], [-4.004, -1.447, -7.991], [-4.014, 0.0, -6.021], [-6.021, -4.257, -6.021], [-8.028, -5.676, -6.021], [-6.021, 1.419, -6.021], [0.0, 0.0, -6.021], [-2.007, -4.257, -6.021], [-4.014, -5.676, -6.021], [-6.021, -9.934, -6.021], [-8.028, 0.0, -6.021], [-10.034, -4.257, -6.021], [-6.021, -8.514, -4.014], [-4.014, -1.419, -4.014], [-6.021, -2.838, -4.014], [-8.028, -7.095, -4.014], [-10.034, -2.838, -4.014], [-8.028, 4.257, -4.014], [-2.007, -2.838, -4.014], [-4.014, -7.095, -4.014], [-6.021, 2.838, -4.014], [-8.028, -1.419, -4.014], [-4.014, -5.676, -2.007], [-2.007, 1.419, -2.007], [-4.014, 0.0, -2.007], [-6.021, -4.257, -2.007], [-8.028, 0.0, -2.007], [-10.034, -4.257, -2.007], [0.0, 0.0, -2.007], [-2.007, -4.257, -2.007], [-8.028, -5.676, -2.007], [-6.021, 1.419, -2.007], [-2.007, -2.838, 0.0], [-4.014, -7.095, 0.0], [-6.021, -8.514, 0.0], [-4.014, -1.419, 0.0], [-6.021, 2.838, 0.0], [-8.028, -1.419, 0.0], [-10.034, -2.838, 0.0], [-8.028, 4.257, 0.0], [-6.021, -2.838, 0.0], [-8.028, -7.095, 0.0], [0.0, 0.0, 2.007], [-2.007, -4.257, 2.007], [-4.014, -5.676, 2.007], [-2.007, 1.419, 2.007], [-8.028, -5.676, 2.007], [-6.021, 1.419, 2.007], [-8.028, 0.0, 2.007], [-10.034, -4.257, 2.007], [-4.014, 0.0, 2.007], [-6.021, -4.257, 2.007], [-10.034, -2.838, 4.014], [-8.028, 4.257, 4.014], [-2.007, -2.838, 4.014], [-4.014, -7.095, 4.014], [-6.021, -2.838, 4.014], [-8.028, -7.095, 4.014], [-6.021, 2.838, 4.014], [-8.028, -1.419, 4.014], [-6.021, -8.514, 4.014], [-4.014, -1.419, 4.014], [-8.028, 0.0, 6.021], [-10.034, -4.257, 6.021], [0.0, 0.0, 6.021], [-2.007, -4.257, 6.021], [-4.014, 0.0, 6.021], [-6.021, -4.257, 6.021], [-8.028, -5.676, 6.021], [-6.021, 1.419, 6.021], [-4.014, -5.676, 6.021], [-2.007, 1.419, 6.021], [-3.989, -1.567, 7.906], [-8.0, 4.226, 8.022], [-8.068, -7.068, 8.053], [-8.046, -1.377, 8.06], [-4.017, -7.045, 8.078], [-6.061, -8.458, 7.956], [-6.083, -2.838, 8.015], [-10.032, -2.81, 8.022], [-6.01, 2.766, 8.087], [-1.931, -2.912, 8.086], [-4.196, -0.177, 9.817], [-7.999, 5.74, 9.931], [-2.119, 1.298, 9.882], [-7.995, -5.609, 10.04], [-4.005, -5.518, 10.047], [-10.039, -4.215, 10.06], [-8.012, -0.093, 10.174], [-6.036, -4.144, 10.098], [-6.041, 1.396, 10.168], [-1.914, -4.207, 10.231], [-5.91, -7.984, 11.079], [-4.045, -1.396, 12.037], [-7.826, -6.972, 12.082], [-10.223, -2.736, 12.028], [-8.145, 4.838, 12.12], [-4.083, -6.874, 12.08], [-1.839, -2.545, 12.144], [-6.05, -2.822, 12.205], [-6.166, 3.598, 12.836], [-8.196, -1.429, 12.295], [-4.149, 1.464, 12.339], [-6.036, -7.164, 14.52], [-5.132, -4.293, 14.589], [-9.861, 0.033, 14.761], [-0.051, 0.131, 14.929], [-1.116, -2.749, 14.897], [-3.013, -8.424, 14.872], [-4.037, -1.522, 15.062], [-8.05, -3.459, 15.104], [-9.121, -6.318, 15.142], [-2.992, 1.34, 15.096], [-6.921, -0.633, 15.279], [-6.064, 2.164, 15.441], [-3.09, -8.285, 18.048], [-9.088, -6.364, 18.197], [-3.037, 1.225, 18.171], [-1.141, -2.62, 18.122], [-7.106, -0.678, 18.292], [-5.089, -4.466, 18.006], [-6.101, 2.169, 18.379], [-4.076, -1.624, 18.166], [-2.111, -5.454, 18.001], [-8.086, -3.524, 18.147], [-6.06, -7.288, 17.939], [-4.098, -11.143, 18.074], [-4.079, -11.119, 21.176], [-6.075, 2.155, 21.371], [-4.077, -1.66, 21.27], [-2.081, -5.444, 21.272], [-8.079, -3.518, 21.227], [-6.086, -7.315, 21.155], [-7.081, -0.682, 21.368], [-5.084, -4.487, 21.159], [-3.088, -8.275, 21.17], [-9.085, -6.352, 21.282], [-3.072, 1.192, 21.216], [-1.072, -2.607, 21.256], [-1.062, -2.667, 24.354], [-7.084, -0.604, 24.48], [-5.096, -4.516, 24.294], [-3.121, -8.25, 24.247], [-9.098, -6.276, 24.365], [-3.048, 1.158, 24.252], [-8.104, -3.442, 24.295], [-6.144, -7.338, 24.352], [-4.073, -11.126, 24.259], [-6.039, 2.216, 24.406], [-4.068, -1.689, 24.387], [-2.098, -5.464, 24.476]]}, "structure_relaxed_in_r2scan": {"lattice_angstrom": [[-8.028, 5.676, 0.0], [-4.014, -11.353, 0.0], [-0.056, -1.869, 41.965]], "species": ["Sb", "Y", "Sb", "Y", "Y", "Sb", "Y", "Sb", "Y", "Sb", "Sb", "Y", "As", "Al", "As", "As", "Al", "Al", "Al", "As", "As", "As", "As", "As", "Al", "Al", "As", "As", "Al", "Al", "Al", "Al", "Al", "Al", "Al", "Al", "As", "As", "As", "As", "As", "Al", "As", "Al", "As", "Al", "As", "Al", "As", "Al", "As", "Al", "As", "Al", "As", "Al", "As", "Al", "As", "Al", "As", "Al", "As", "Al", "As", "Al", "As", "Al", "As", "Al", "As", "Al", "As", "Al", "As", "Al", "As", "Al", "As", "Al", "As", "Al", "As", "Al", "As", "Al", "As", "Al", "As", "Al", "As", "Al", "As", "Al", "As", "Al", "As", "Al", "As", "Al", "As", "Al", "As", "Al", "As", "Al", "As", "Al", "As", "Al", "As", "As", "As", "As", "As", "As", "Al", "Al", "Al", "Al", "Al", "Al", "Al", "As", "Al", "Al", "As", "Al", "As", "As", "As", "Al", "As", "As", "Al", "As", "As", "Al", "Al", "Al", "As", "Y", "Y", "Sb", "Y", "Y", "Sb", "Sb", "Y", "Y", "Sb", "Sb", "Sb", "Y", "Y", "Y", "Y", "Y", "Y", "Y", "Sb", "Sb", "Sb", "Sb", "Sb", "Sb", "Y", "Y", "Y", "Y", "Y", "Y", "Sb", "Sb", "Sb", "Sb", "Sb", "Sb", "Y", "Y", "Y", "Y", "Y", "Y", "Sb", "Sb", "Sb", "Sb", "Sb", "Sb"], "cartesian_positions_angstrom": [[-6.976, -8.512, -14.704], [-3.984, -8.978, -14.716], [-5.153, -2.798, -14.58], [-7.985, -1.396, -14.634], [-5.913, 4.245, -14.528], [-9.123, -4.2, -14.386], [-4.058, 0.049, -14.465], [-3.076, -5.969, -14.355], [-6.26, -5.556, -14.489], [-0.892, -0.516, -14.31], [-6.902, 1.41, -14.237], [-2.151, -3.171, -13.046], [-3.897, -7.33, -12.107], [-6.194, -8.43, -12.069], [-8.06, 4.146, -11.97], [-8.132, -6.988, -12.026], [-9.792, -3.007, -11.964], [-6.044, 2.696, -11.918], [-5.886, -2.538, -11.938], [-3.872, -1.227, -11.89], [-8.028, -1.399, -11.851], [-2.02, -4.201, -10.226], [-5.983, -4.314, -10.16], [-1.981, 1.497, -10.063], [-8.061, 5.686, -10.059], [-3.932, -5.693, -10.075], [-10.052, -4.312, -9.947], [-6.041, 1.377, -9.908], [-8.046, -5.68, -9.985], [-8.11, 0.033, -9.935], [-3.963, 0.052, -9.919], [-2.029, -2.898, -8.114], [-6.0, -2.883, -8.085], [-5.996, -8.491, -8.021], [-10.03, -2.819, -8.006], [-6.041, 2.886, -7.994], [-8.074, 4.258, -8.045], [-4.0, -7.079, -8.042], [-8.013, -7.101, -7.997], [-8.009, -1.447, -7.991], [-4.007, -1.443, -7.988], [-4.014, 0.0, -6.021], [-6.021, -4.257, -6.021], [-8.028, -5.676, -6.021], [-6.021, 1.419, -6.021], [0.0, 0.0, -6.021], [-2.007, -4.257, -6.021], [-4.014, -5.676, -6.021], [-6.021, -9.934, -6.021], [-8.028, 0.0, -6.021], [-10.034, -4.257, -6.021], [-6.021, -8.514, -4.014], [-4.014, -1.419, -4.014], [-6.021, -2.838, -4.014], [-8.028, -7.095, -4.014], [-10.034, -2.838, -4.014], [-8.028, 4.257, -4.014], [-2.007, -2.838, -4.014], [-4.014, -7.095, -4.014], [-6.021, 2.838, -4.014], [-8.028, -1.419, -4.014], [-4.014, -5.676, -2.007], [-2.007, 1.419, -2.007], [-4.014, 0.0, -2.007], [-6.021, -4.257, -2.007], [-8.028, 0.0, -2.007], [-10.034, -4.257, -2.007], [0.0, 0.0, -2.007], [-2.007, -4.257, -2.007], [-8.028, -5.676, -2.007], [-6.021, 1.419, -2.007], [-2.007, -2.838, 0.0], [-4.014, -7.095, 0.0], [-6.021, -8.514, 0.0], [-4.014, -1.419, 0.0], [-6.021, 2.838, 0.0], [-8.028, -1.419, 0.0], [-10.034, -2.838, 0.0], [-8.028, 4.257, 0.0], [-6.021, -2.838, 0.0], [-8.028, -7.095, 0.0], [0.0, 0.0, 2.007], [-2.007, -4.257, 2.007], [-4.014, -5.676, 2.007], [-2.007, 1.419, 2.007], [-8.028, -5.676, 2.007], [-6.021, 1.419, 2.007], [-8.028, 0.0, 2.007], [-10.034, -4.257, 2.007], [-4.014, 0.0, 2.007], [-6.021, -4.257, 2.007], [-10.034, -2.838, 4.014], [-8.028, 4.257, 4.014], [-2.007, -2.838, 4.014], [-4.014, -7.095, 4.014], [-6.021, -2.838, 4.014], [-8.028, -7.095, 4.014], [-6.021, 2.838, 4.014], [-8.028, -1.419, 4.014], [-6.021, -8.514, 4.014], [-4.014, -1.419, 4.014], [-8.028, 0.0, 6.021], [-10.034, -4.257, 6.021], [0.0, 0.0, 6.021], [-2.007, -4.257, 6.021], [-4.014, 0.0, 6.021], [-6.021, -4.257, 6.021], [-8.028, -5.676, 6.021], [-6.021, 1.419, 6.021], [-4.014, -5.676, 6.021], [-2.007, 1.419, 6.021], [-3.988, -1.565, 7.9], [-8.002, 4.225, 8.013], [-8.066, -7.073, 8.036], [-8.044, -1.38, 8.046], [-4.011, -7.048, 8.056], [-6.053, -8.461, 7.977], [-6.079, -2.839, 8.026], [-10.029, -2.814, 8.036], [-6.01, 2.77, 8.089], [-1.934, -2.916, 8.1], [-4.177, -0.189, 9.823], [-7.99, 5.731, 9.937], [-2.11, 1.294, 9.891], [-7.986, -5.631, 10.038], [-4.015, -5.546, 10.05], [-10.028, -4.225, 10.06], [-8.017, -0.098, 10.168], [-6.035, -4.157, 10.087], [-6.044, 1.388, 10.137], [-1.924, -4.212, 10.23], [-5.911, -8.01, 11.123], [-4.03, -1.4, 12.024], [-7.823, -6.953, 12.086], [-10.204, -2.728, 12.028], [-8.135, 4.83, 12.124], [-4.075, -6.894, 12.078], [-1.836, -2.544, 12.155], [-6.018, -2.835, 12.199], [-6.16, 3.61, 12.834], [-8.154, -1.455, 12.266], [-4.2, 1.456, 12.348], [-6.054, -7.163, 14.554], [-5.135, -4.284, 14.57], [-9.908, 0.077, 14.851], [-0.071, 0.146, 14.958], [-1.111, -2.734, 14.895], [-3.029, -8.407, 14.856], [-4.049, -1.521, 15.1], [-8.065, -3.437, 15.082], [-9.133, -6.294, 15.117], [-3.008, 1.325, 15.071], [-6.939, -0.61, 15.232], [-6.046, 2.167, 15.435], [-3.1, -8.29, 18.063], [-9.095, -6.362, 18.187], [-3.034, 1.231, 18.168], [-1.113, -2.626, 18.152], [-7.072, -0.676, 18.269], [-5.085, -4.457, 18.048], [-6.087, 2.172, 18.363], [-4.049, -1.634, 18.167], [-2.098, -5.462, 18.018], [-8.084, -3.516, 18.119], [-6.062, -7.279, 17.938], [-4.104, -11.142, 18.072], [-4.084, -11.113, 21.17], [-6.081, 2.167, 21.36], [-4.078, -1.646, 21.264], [-2.085, -5.438, 21.241], [-8.083, -3.511, 21.209], [-6.094, -7.307, 21.163], [-7.084, -0.671, 21.346], [-5.087, -4.482, 21.172], [-3.089, -8.267, 21.175], [-9.089, -6.339, 21.272], [-3.074, 1.199, 21.219], [-1.079, -2.603, 21.266], [-1.059, -2.653, 24.338], [-7.07, -0.612, 24.437], [-5.095, -4.513, 24.288], [-3.115, -8.24, 24.232], [-9.095, -6.28, 24.336], [-3.055, 1.165, 24.25], [-8.101, -3.44, 24.305], [-6.137, -7.338, 24.354], [-4.068, -11.11, 24.267], [-6.043, 2.215, 24.421], [-4.062, -1.697, 24.391], [-2.088, -5.459, 24.494]]}}], "notes_on_the_results": {"notes": ["in cells 1 and 2 the two interfaces together are rich in the semiconductor's anions, as the search could choose among a face's endings and add atoms; a real contact with fewer to draw on could have another barrier", "in 1 of its 3 cells the two crystals have mixed, so the interface isn't abrupt: the barrier there is that of the mixed layer found, and not of the contact's own crystal and face, and the interface energy includes the heat of that reaction, as far as this thin cell and short search let it go", "the search could add or remove atoms at the chemical potentials given, as if from a reservoir, and the interface energy includes what that gained; had the two crystals been their only source, with pure elements left over, the same cells would give 1.42 J/m², or less if those elements reacted in turn"]}, "run_times": ["structure search with the learned potential PET-MAD, 3 runs (138 to 190 atoms): 406 to 592 s each on 16 vCPUs (AMD EPYC, Intel Xeon).", "r²SCAN relaxation in our DFT code, 2 runs (138 to 140 atoms): 132 to 213 s each on 16 vCPUs (AMD EPYC, Intel Xeon).", "r²SCAN single point in our DFT code (140 atoms): 394 s on 16 vCPUs (AMD EPYC).", "r²SCAN single point in our DFT code (138 atoms): 107 s on 16 vCPUs (AMD EPYC).", "r²SCAN relaxation in our DFT code (190 atoms): 342 s on 60 vCPUs (AMD EPYC).", "r²SCAN single point in our DFT code (190 atoms): 116 s on 60 vCPUs (AMD EPYC)."]}